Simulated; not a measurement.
{"formula": "Sc2Mg", "space_group": "P-3m1", "property": "Bader charges", "method": {"name": "r²SCAN, with Bader's analysis of the density", "program": "our DFT code", "known_error": "In our tests on over 100 crystals, our DFT code's and VASP's mean charges of an element differed by 0.01 e in the median, and by about 0.3 e at most, in perchlorates, where our DFT code's match a calculation with all the electrons."}, "notes": ["A Bader charge is not an oxidation state: in a salt it's usually smaller, and in an alloy it also counts how the atoms share the space.", "Our own script averages the atoms' charges, and gives any maximum of the density on a bond between two like atoms of a non-metal or metalloid to those atoms.", "Electrons between the atoms, as in an electride, count as an atom's unless the density has a maximum there.", "The remaining notes are on the crystal's structure and ground state.", "r²SCAN can give a metal moments that are too large, or that the real one lacks, and can choose the wrong order."], "caution": "Some of these results are doubtful; see the notes after them.", "structure": {"cell": {"a": 3.265, "c": 7.943}, "sites": [["Sc", "2d", "1/3", "2/3", 0.3368], ["Mg", "1a", 0, 0, 0]], "relaxed_in": "r²SCAN", "starting_structure": "a calculated one from the Alexandria database"}, "values": {"mean_charges_e": {"Sc": null, "Mg": -0.58}, "mean_basin_volumes_Å3": {"Sc": 20.8, "Mg": 28.2}, "electrons_outside_the_atoms_per_formula_unit": null}, "ground_state": {"method": "r²SCAN", "program": "our DFT code", "energy_above_hull_meV_per_atom": 36, "magnetic_order": "ferromagnetic", "kind_of_order_is_decided_in_this_method": false}, "notes_on_the_results": {"notes": ["The density has maxima away from the nuclei, whose 0.44 electrons per formula unit belong to no atom.", "Some are so faint that a small change of the density could remove them. Sc has +0.51 e with them and about +0.29 without, so its charge is not settled.", "The basins leave out 5% of the cell, where the density is under 0.001 electrons per bohr³ or belongs to no atom.", "The remaining notes are on the crystal's structure and ground state.", "Another structure of this formula, one from the Materials Project in space group Cmcm, lies 29 meV per atom below the crystal.", "The magnetic order is undecided, since the lowest states are too close to rank with confidence."]}, "run_times": {"this_property": ["Our DFT code, r²SCAN single point with Bader charges (3 atoms, 3,600 k-points, spin-polarised): 77 s on 4 vCPUs (Intel Xeon)."]}}